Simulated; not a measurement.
{"case": "S in place of Si at the interface of SiO₂ on Si(110), abrupt model", "method": "The results below are calculated by density functional theory, and not measured. Each follows the name of its functional. The learned potential PET-MAD relaxed 292 starting structures. From its lowest, undistorted sites and displacements of the best, r²SCAN in our DFT code (PAW, 500 eV, Gaussian smearing of 0.1 eV) relaxed 37 to 0.02 eV/Å on a shifted 3×3 k-mesh, and gave the listed sites' values on 6×5. The slab has a dipole correction. Its two ends are held, at the distance that PET-MAD's relaxation or else the clean cell gave, unless r²SCAN's stress across it was over 0.3 GPa and so reset that. HSE06, also in our DFT code, ran on the whole cell at r²SCAN's structures. Its value is its difference from r²SCAN on 3×3, added to r²SCAN's. Taking that on 2×2 instead moves the energies and shifts that are given by up to 0.01 eV. For the lower density, only each region's lowest site, and any undistorted rival of a distorted one, were relaxed again by r²SCAN in a wider cell, with spin where they had it and values on 3×3. The meshes leave a change of under about 0.03 eV between the densities unresolved. A site has spin only where a moment is given. Nothing has spin–orbit coupling.", "check_against_measurements": "This method failed its check against measurements: at Si/SiO₂, r²SCAN missed six segregation energies from silicon's interior by 0.46 eV (root mean square), binding all five donors and acceptors 0.4 to 0.5 eV too weakly, and HSE06 did no better. Four energies that involve the oxide's interior put the dopant 2.5 to 4.6 eV too high there, and five potential steps missed measured changes in the band offset, mostly at unknown densities of dopant, by 1.06 eV, against 0.64 eV for guessing no change. No measurement tested the offsets themselves, which site is lowest, or any interface but SiO₂ on Si and on SiC.", "numerical_checks": "In 13 cases at insulators, r²SCAN single points in VASP came within 0.06 eV of our DFT code's for one segregation energy each and any shift, and a finer k-mesh moved those by up to 0.03 eV. A longer search found one lower site for that energy, of N by 0.18 eV, and a form of Se in Si that only a dense sheet can take.", "limits": "This is one ordered interface at 0 K, with one dopant atom in each cell. It has no steps, dislocations, vacancies, clusters or second phases, which can dominate a real sample, and nothing tests whether so much of the dopant would dissolve.", "interface": "Calculated figures here are r²SCAN's, unless another method is named. The slab has 30 Å of Si(110), at r²SCAN's lattice constant (a = 5.444 Å), under 16 Å of SiO₂. The oxide is one small network of SiO₄ tetrahedra, of about 2.2 g/cm³ on average, which stands in for the glass but repeats with the cell. The middle of its widest cage is about 2.9 Å from the nearest atom. No bond dangles, and hydrogen closes both outer faces. The cell has six Si atoms that bond both to O and to the semiconductor, with which they are counted. They lie in one plane, and each has one O neighbour. It is from 176 networks that were annealed by switching bonds under a model of springs. Of the denser ones with this bonding, the learned potential PET-MAD picked and annealed four of low energy, and r²SCAN's energies chose among those. A real interface has many local structures, and this is only one. It was relaxed in r²SCAN with its top free, and its outer atoms at both ends are held from then on. Two dozen coolings of 3 ps with PET-MAD, which began at 700 to 1900 K, all returned to it.", "definitions": "The segregation energy is that of the cell with S on the lowest site found at the interface, less that with it on the lowest found in one side's interior, both in place of Si. It is negative where the dopant prefers the interface, which reaches from about 4.8 Å under the boundary to 3.0 Å over it. The boundary is the height at which Si, below, meets SiO₂. The energies in sites count from that lowest site at the interface. Every cell is neutral and has one dopant, so in an interior too the dopants form a sheet. Its carriers can pass to the other side, 1 to 2 nm away, so that reference isn't a bulk crystal's at a set Fermi level. The shift, or potential step, is the rise that the dopant gives to the bands of SiO₂ against those of Si, from the electrostatic potential at each side's deep atoms. S was also tried in place of O or as an interstitial, with DFT only where the potential put that near the lowest. Sites that replace different atoms are compared at the chemical potentials that the crystals Si and SiO₂ set, which is the oxygen-poor limit, with silica or germania in the quartz form.", "warnings": ["Some of these results are doubtful; see the notes after them."], "dopant_density_in_1e14_per_cm2": 1.59, "segregation_energy_eV": {"from the interior of Si": {"r2SCAN": -1.84, "HSE06": -2.07}, "from the interior of SiO₂": {"r2SCAN": null, "HSE06": null}}, "potential_step_eV": {"r2SCAN": -0.51, "HSE06": -0.54}, "lowest_site_at_the_interface": {"relaxed_in": "r2SCAN", "place": "the first atomic layer of Si", "sort": "in place of Si", "height_over_the_boundary_A": -0.9, "neighbours": "3 Si at 2.24 to 2.29 Å", "replaces_atom": 1, "moved_off_that_site_A": 0.6, "largest_move_of_another_atom_A": 1.3}, "partition_energy_eV": {"inside SiO₂ less inside Si": {"r2SCAN": null, "HSE06": null}}, "at_a_lower_density_in_r2SCAN": {"dopant_density_in_1e14_per_cm2": 0.8, "segregation_energy_eV": {"from the interior of Si": -1.76, "from the interior of SiO₂": null}, "potential_step_eV": -0.26, "neighbours_at_the_interface": "3 Si at 2.24 to 2.28 Å"}, "over_all_sorts_of_site_in_r2SCAN": {"lowest_sort": {"at the interface": "in place of O", "inside Si": "as an interstitial"}, "segregation_energy_eV": {"from the interior of Si": -2.92}, "potential_step_eV": -0.01}, "sites": [{"relaxed_in": "r2SCAN", "place": "the interior of Si", "sort": "in place of Si", "height_over_the_boundary_A": -14.1, "neighbours": "4 Si at 2.42 to 2.47 Å", "replaces_atom": 44, "counts_as_the_interface": false, "energy_eV": {"r2SCAN": 1.84, "HSE06": 2.07}}, {"relaxed_in": "r2SCAN", "place": "the interior of Si", "sort": "as an interstitial", "height_over_the_boundary_A": -13.1, "neighbours": "2 Si at 2.10 to 2.11 Å", "largest_move_of_another_atom_A": 0.6, "counts_as_the_interface": false, "energy_eV": {"r2SCAN": 1.73}}, {"relaxed_in": "r2SCAN", "place": "the interior of Si", "sort": "as an interstitial", "height_over_the_boundary_A": -12.8, "neighbours": "2 Si at 2.10 to 2.11 Å", "largest_move_of_another_atom_A": 0.6, "counts_as_the_interface": false, "energy_eV": {"r2SCAN": 1.73}, "raises_the_upper_ends_levels_against_the_lowers_by_eV": {"r2SCAN": 0.11}}, {"relaxed_in": "r2SCAN", "place": "the fifth atomic layer of Si", "sort": "in place of Si", "height_over_the_boundary_A": -8.4, "neighbours": "4 Si at 2.41 to 2.48 Å", "replaces_atom": 26, "counts_as_the_interface": false, "energy_eV": {"r2SCAN": 1.87}, "raises_the_upper_ends_levels_against_the_lowers_by_eV": {"r2SCAN": -0.21}}, {"relaxed_in": "r2SCAN", "place": "the third atomic layer of Si", "sort": "in place of Si", "height_over_the_boundary_A": -4.8, "neighbours": "3 Si at 2.30 to 2.33 Å", "replaces_atom": 14, "counts_as_the_interface": true, "energy_eV": {"r2SCAN": 1.69}, "potential_step_eV": {"r2SCAN": 0.34}}, {"relaxed_in": "r2SCAN", "place": "the first atomic layer of Si", "sort": "in place of Si", "height_over_the_boundary_A": -1.1, "neighbours": "2 Si at 2.17 to 2.21 Å", "replaces_atom": 2, "moved_off_that_site_A": 0.5, "an_atom_beside_it_bonds_to_one_beside_its_copy_in_the_next_cell": true, "largest_move_of_another_atom_A": 1.1, "counts_as_the_interface": true, "energy_eV": {"r2SCAN": 0.49}, "potential_step_eV": {"r2SCAN": null}}, {"relaxed_in": "r2SCAN", "place": "the first atomic layer of Si", "sort": "in place of Si", "height_over_the_boundary_A": -1.0, "neighbours": "3 Si at 2.19 to 2.42 Å", "replaces_atom": 2, "moved_off_that_site_A": 0.7, "largest_move_of_another_atom_A": 0.8, "counts_as_the_interface": true, "energy_eV": {"r2SCAN": 0.19}, "potential_step_eV": {"r2SCAN": -0.04}}, {"relaxed_in": "r2SCAN", "place": "the first atomic layer of Si", "sort": "in place of Si", "height_over_the_boundary_A": -0.9, "neighbours": "3 Si at 2.24 to 2.29 Å", "replaces_atom": 1, "moved_off_that_site_A": 0.6, "largest_move_of_another_atom_A": 1.3, "counts_as_the_interface": true, "energy_eV": {"r2SCAN": 0.0, "HSE06": 0.0}, "potential_step_eV": {"r2SCAN": -0.51, "HSE06": -0.54}}, {"relaxed_in": "r2SCAN", "place": "the first atomic layer of Si", "sort": "in place of Si", "height_over_the_boundary_A": -0.9, "neighbours": "2 Si at 2.20 Å", "replaces_atom": 4, "moved_off_that_site_A": 0.5, "an_atom_beside_it_bonds_to_one_beside_its_copy_in_the_next_cell": true, "largest_move_of_another_atom_A": 1.3, "counts_as_the_interface": true, "energy_eV": {"r2SCAN": 0.59}, "potential_step_eV": {"r2SCAN": null}}, {"relaxed_in": "r2SCAN", "place": "the interface", "sort": "in place of O", "height_over_the_boundary_A": 1.0, "neighbours": "2 Si at 2.11 to 2.17 Å", "replaces_atom": 171, "moved_off_that_site_A": 0.5, "counts_as_the_interface": true, "energy_eV": {"r2SCAN": -1.19, "HSE06": -1.14}, "potential_step_eV": {"r2SCAN": -0.01, "HSE06": 0.0}}, {"relaxed_in": "r2SCAN", "place": "the interface", "sort": "in place of O", "height_over_the_boundary_A": 1.0, "neighbours": "2 Si at 2.11 to 2.15 Å", "replaces_atom": 134, "moved_off_that_site_A": 0.7, "counts_as_the_interface": true, "energy_eV": {"r2SCAN": -1.08}, "potential_step_eV": {"r2SCAN": 0.0}}, {"relaxed_in": "r2SCAN", "place": "the interior of SiO₂", "sort": "in place of Si", "height_over_the_boundary_A": 6.7, "neighbours": "3 O at 1.57 to 1.60 Å", "replaces_atom": 108, "largest_move_of_another_atom_A": 1.3, "counts_as_the_interface": false, "energy_eV": {"r2SCAN": 8.45, "HSE06": 8.36}, "raises_the_upper_ends_levels_against_the_lowers_by_eV": {"r2SCAN": -0.89}}, {"relaxed_in": "r2SCAN", "place": "the interior of SiO₂", "sort": "in place of O", "height_over_the_boundary_A": 6.9, "neighbours": "2 Si at 2.10 to 2.12 Å", "replaces_atom": 150, "moved_off_that_site_A": 0.7, "counts_as_the_interface": false, "energy_eV": {"r2SCAN": -0.81}}, {"relaxed_in": "r2SCAN", "place": "the interior of SiO₂", "sort": "in place of O", "height_over_the_boundary_A": 9.4, "neighbours": "2 Si at 2.11 to 2.12 Å", "replaces_atom": 141, "moved_off_that_site_A": 0.7, "counts_as_the_interface": false, "energy_eV": {"r2SCAN": -0.8}}], "change_in_an_electrons_potential_energy": {"about": "In r²SCAN, with the dopant on that lowest site: the median over the other atoms in slices of 4 Å, against the deep atoms of Si.", "height_over_the_boundary_A": [-30, -27, -23, -18, -13, -9, -5, -2, 2, 6, 10, 14, 16], "eV": [0.0, 0.0, 0.0, 0.0, 0.0, 0.0, -0.02, -0.4, -0.52, -0.51, -0.51, -0.51, -0.52]}, "why_null": ["For r²SCAN's segregation energy from SiO₂, HSE06's segregation energy from SiO₂, r²SCAN's partition energy, HSE06's partition energy and the lower density's energy from SiO₂: such values for the interior of SiO₂ missed measurements by 2.5 eV or more, so the calculated energies in the oxide are given only in sites.", "For a shift in sites: a site's form may exist only in a dense sheet, and no wider cell bore it out."], "structures": {"about": "Cartesian positions in Å, both relaxed in r²SCAN. The doped one has the lowest site at the interface, and began from PET-MAD's relaxed structure. Atoms count from 1.", "cell": [[6.668, 0.0, 0.0], [0.0, 9.4299, 0.0], [0.0, 0.0, 60.9829]], "boundary_z": 37.24, "held_atoms": [91, 92, 93, 94, 95, 96, 97, 98, 99, 100, 101, 102, 104, 106, 117, 118, 125, 126, 127, 128, 137, 143, 154, 155, 166], "clean": ["Si 4.571 6.279 36.645", "Si 4.229 8.581 36.469", "Si 6.435 0.035 36.541", "Si 2.240 3.144 36.678", "Si 2.342 5.548 36.614", "Si 6.650 2.376 36.576", "Si 3.304 2.419 34.663", "Si 5.580 3.126 34.613", "Si 3.209 0.052 34.579", "Si 1.186 6.282 34.656", "Si 5.652 5.469 34.716", "Si 0.985 8.660 34.629", "Si 2.216 3.166 32.716", "Si 4.475 6.299 32.797", "Si 4.385 8.659 32.703", "Si 2.254 5.518 32.715", "Si 6.608 0.000 32.681", "Si 0.001 2.353 32.690", "Si 5.564 5.518 30.839", "Si 5.549 3.158 30.787", "Si 1.079 8.649 30.774", "Si 1.122 6.297 30.797", "Si 3.300 0.005 30.772", "Si 3.328 2.365 30.798", "Si 4.448 6.295 28.897", "Si 4.425 8.651 28.858", "Si 6.644 0.012 28.855", "Si 2.217 3.151 28.871", "Si 2.225 5.507 28.873", "Si 6.659 2.371 28.864", "Si 3.327 2.365 26.945", "Si 5.549 3.153 26.941", "Si 3.319 0.007 26.935", "Si 1.109 6.295 26.949", "Si 5.553 5.510 26.962", "Si 1.097 8.653 26.938", "Si 2.216 3.151 25.020", "Si 4.441 6.294 25.031", "Si 4.435 8.651 25.015", "Si 2.218 5.509 25.023", "Si 6.657 0.008 25.014", "Si 6.661 2.366 25.018", "Si 5.551 5.508 23.102", "Si 5.550 3.151 23.094", "Si 1.103 8.651 23.092", "Si 1.106 6.293 23.097", "Si 3.326 0.007 23.091", "Si 3.328 2.364 23.095", "Si 4.440 6.293 21.175", "Si 4.439 8.650 21.168", "Si 6.661 0.006 21.167", "Si 2.217 3.149 21.170", "Si 2.217 5.507 21.172", "Si 6.662 2.364 21.169", "Si 3.329 2.363 19.245", "Si 5.552 3.149 19.244", "Si 3.329 0.005 19.243", "Si 1.107 6.292 19.246", "Si 5.552 5.506 19.248", "Si 1.106 8.649 19.244", "Si 2.219 3.148 17.320", "Si 4.442 6.291 17.322", "Si 4.441 8.648 17.319", "Si 2.219 5.505 17.321", "Si 6.664 0.004 17.319", "Si 6.664 2.362 17.320", "Si 5.553 5.504 15.397", "Si 5.554 3.147 15.395", "Si 1.108 8.648 15.395", "Si 1.108 6.290 15.396", "Si 3.331 0.003 15.394", "Si 3.331 2.361 15.396", "Si 4.443 6.289 13.471", "Si 4.443 8.647 13.470", "Si 6.666 0.003 13.470", "Si 2.220 3.146 13.470", "Si 2.220 5.503 13.471", "Si 6.666 2.360 13.471", "Si 3.333 2.359 11.547", "Si 5.555 3.145 11.547", "Si 3.332 0.002 11.546", "Si 1.109 6.289 11.547", "Si 5.555 5.502 11.547", "Si 1.110 8.646 11.547", "Si 2.221 3.145 9.626", "Si 4.443 6.288 9.626", "Si 4.446 8.644 9.626", "Si 2.223 5.501 9.627", "Si 6.666 0.002 9.626", "Si 0.001 2.357 9.626", "Si 5.557 5.501 7.713", "Si 5.557 3.143 7.713", "Si 1.111 8.644 7.713", "Si 1.111 6.287 7.713", "Si 3.334 0.000 7.713", "Si 3.334 2.357 7.713", "H 4.857 5.996 6.500", "H 6.257 2.648 6.500", "H 0.411 9.139 6.500", "H 1.811 5.792 6.500", "H 4.034 8.935 6.500", "H 2.634 2.852 6.500", "Si 4.274 1.048 41.180", "Si 6.272 7.637 53.025", "Si 4.802 2.743 46.006", "Si 1.332 0.347 51.787", "Si 0.425 6.705 47.900", "Si 3.953 4.402 43.784", "Si 2.494 8.519 49.244", "Si 0.577 8.476 45.537", "Si 4.828 5.593 39.703", "Si 6.190 1.071 43.746", "Si 1.871 2.492 42.396", "Si 2.249 1.293 47.078", "Si 6.578 4.804 42.022", "Si 1.967 6.720 43.481", "Si 3.644 4.397 51.388", "Si 1.376 5.058 53.202", "Si 4.918 6.892 50.216", "Si 0.308 3.654 47.938", "Si 3.022 7.815 40.930", "Si 0.970 3.230 50.886", "Si 4.476 2.793 38.754", "Si 1.809 8.033 38.304", "H 2.606 0.671 52.447", "H 4.770 3.609 51.876", "H 1.354 4.396 54.510", "H 5.333 7.725 54.144", "O 3.150 8.764 37.726", "O 1.012 1.420 43.235", "O 1.479 2.662 47.446", "O 5.158 1.238 42.516", "O 6.112 6.730 49.164", "O 3.151 2.434 37.880", "O 2.795 1.695 41.339", "O 1.851 7.340 48.343", "O 2.905 5.140 52.645", "O 1.627 7.459 44.861", "O 4.143 4.142 39.559", "O 6.168 5.502 40.614", "O 6.495 7.634 46.705", "O 0.851 3.527 41.676", "O 5.483 7.236 51.678", "O 4.911 1.679 39.835", "O 5.569 3.108 47.370", "O 1.568 8.754 50.550", "O 3.301 5.856 43.693", "O 0.481 8.817 37.865", "O 3.603 1.708 46.306", "O 6.211 9.009 44.397", "O 5.806 2.084 44.934", "O 5.246 4.325 42.812", "O 2.604 0.478 48.426", "O 0.521 4.199 52.108", "O 0.326 9.074 52.838", "O 2.570 3.403 50.676", "O 1.343 0.333 46.149", "O 1.835 8.144 39.901", "O 2.863 3.289 43.377", "O 5.754 3.048 37.795", "O 0.614 5.165 47.426", "O 4.194 8.904 40.903", "O 3.713 6.426 40.514", "O 0.188 3.654 49.548", "O 2.327 7.825 42.374", "O 0.743 6.530 53.349", "O 4.311 4.130 45.334", "O 1.723 6.467 37.855", "O 0.627 1.699 51.241", "O 3.970 8.090 49.709", "O 5.160 6.146 38.209", "O 4.092 5.506 50.300", "O 0.724 5.819 42.975"], "doped": ["S 4.497 5.802 36.068", "Si 5.040 7.663 37.243", "Si 6.670 -0.265 36.297", "Si 2.302 2.980 36.412", "Si 2.250 5.376 36.176", "Si 6.659 2.153 36.326", "Si 3.342 2.166 34.405", "Si 5.589 2.950 34.346", "Si 3.486 -0.197 34.578", "Si 1.129 6.216 34.285", "Si 5.613 5.300 34.187", "Si 1.173 8.573 34.313", "Si 2.245 3.007 32.472", "Si 4.426 6.222 32.378", "Si 4.388 8.587 32.486", "Si 2.226 5.357 32.381", "Si 6.646 -0.144 32.411", "Si 0.027 2.209 32.406", "Si 5.556 5.395 30.478", "Si 5.562 3.035 30.504", "Si 1.108 8.543 30.485", "Si 1.110 6.187 30.475", "Si 3.337 -0.116 30.504", "Si 3.340 2.242 30.520", "Si 4.444 6.193 28.556", "Si 4.440 8.551 28.568", "Si 6.665 -0.098 28.564", "Si 2.229 3.043 28.588", "Si 2.224 5.399 28.557", "Si 6.671 2.261 28.572", "Si 3.336 2.268 26.652", "Si 5.560 3.055 26.646", "Si 3.335 -0.090 26.640", "Si 1.112 6.199 26.636", "Si 5.558 5.412 26.634", "Si 1.110 8.558 26.637", "Si 2.226 3.063 24.724", "Si 4.446 6.208 24.711", "Si 4.445 8.566 24.711", "Si 2.224 5.421 24.711", "Si 6.669 -0.080 24.713", "Si 6.669 2.278 24.717", "Si 5.557 5.430 22.785", "Si 5.559 3.073 22.791", "Si 1.112 8.574 22.785", "Si 1.113 6.216 22.787", "Si 3.335 -0.070 22.787", "Si 3.335 2.287 22.792", "Si 4.446 6.225 20.861", "Si 4.445 8.583 20.859", "Si 6.669 -0.062 20.861", "Si 2.224 3.081 20.866", "Si 2.223 5.439 20.859", "Si 6.668 2.296 20.862", "Si 3.334 2.305 18.936", "Si 5.558 3.090 18.937", "Si 3.335 -0.053 18.935", "Si 1.112 6.233 18.935", "Si 5.557 5.448 18.933", "Si 1.111 8.591 18.933", "Si 2.224 3.099 17.011", "Si 4.446 6.242 17.009", "Si 4.445 8.600 17.007", "Si 2.223 5.457 17.007", "Si 6.669 -0.044 17.009", "Si 6.668 2.313 17.008", "Si 5.556 5.466 15.081", "Si 5.557 3.108 15.083", "Si 1.111 8.609 15.081", "Si 1.112 6.251 15.082", "Si 3.335 -0.036 15.082", "Si 3.334 2.322 15.082", "Si 4.446 6.260 13.156", "Si 4.445 8.617 13.154", "Si 6.668 -0.027 13.156", "Si 2.223 3.116 13.157", "Si 2.222 5.474 13.154", "Si 6.667 2.331 13.155", "Si 3.334 2.339 11.230", "Si 5.556 3.125 11.232", "Si 3.333 -0.018 11.231", "Si 1.111 6.269 11.231", "Si 5.557 5.483 11.230", "Si 1.111 8.626 11.230", "Si 2.221 3.134 9.310", "Si 4.443 6.278 9.309", "Si 4.445 8.634 9.307", "Si 2.222 5.491 9.307", "Si 6.666 -0.009 9.310", "Si 0.000 2.347 9.307", "Si 5.557 5.501 7.393", "Si 5.557 3.143 7.393", "Si 1.111 8.644 7.393", "Si 1.111 6.287 7.393", "Si 3.334 0.000 7.393", "Si 3.334 2.357 7.393", "H 4.857 5.996 6.180", "H 6.257 2.648 6.180", "H 0.411 9.139 6.180", "H 1.811 5.792 6.180", "H 4.034 8.935 6.180", "H 2.634 2.852 6.180", "Si 4.219 1.163 41.113", "Si 6.272 7.637 53.025", "Si 4.780 2.773 46.002", "Si 1.332 0.347 51.787", "Si 0.420 6.720 47.882", "Si 3.943 4.477 43.860", "Si 2.489 8.524 49.243", "Si 0.570 8.556 45.528", "Si 5.132 5.852 39.723", "Si 6.145 1.093 43.711", "Si 1.869 2.537 42.513", "Si 2.243 1.330 47.105", "Si 6.601 4.870 42.165", "Si 1.986 6.816 43.481", "Si 3.644 4.397 51.388", "Si 1.376 5.058 53.202", "Si 4.917 6.897 50.213", "Si 0.308 3.666 47.952", "Si 3.039 7.796 40.822", "Si 0.965 3.234 50.884", "Si 4.586 2.953 38.580", "Si 2.105 7.808 38.091", "H 2.606 0.671 52.447", "H 4.770 3.609 51.876", "H 1.354 4.396 54.510", "H 5.333 7.725 54.144", "O 3.630 8.252 37.765", "O 1.005 1.431 43.301", "O 1.528 2.713 47.514", "O 5.182 1.195 42.418", "O 6.097 6.768 49.138", "O 3.207 2.628 37.770", "O 2.763 1.793 41.408", "O 1.846 7.350 48.335", "O 2.905 5.140 52.645", "O 1.713 7.684 44.800", "O 4.556 4.486 39.088", "O 6.349 5.576 40.738", "O 6.529 7.623 46.651", "O 0.849 3.582 41.835", "O 5.483 7.236 51.678", "O 4.815 1.976 39.853", "O 5.608 3.062 47.349", "O 1.557 8.758 50.544", "O 3.300 5.935 43.741", "O 1.133 8.913 37.488", "O 3.583 1.735 46.305", "O 6.159 9.053 44.414", "O 5.700 2.144 44.841", "O 5.221 4.402 42.867", "O 2.619 0.480 48.425", "O 0.521 4.199 52.108", "O 0.326 9.074 52.838", "O 2.564 3.413 50.668", "O 1.254 0.427 46.203", "O 1.895 7.820 39.684", "O 2.870 3.329 43.493", "O 5.866 2.773 37.622", "O 0.591 5.174 47.429", "O 4.037 9.052 40.697", "O 3.921 6.466 40.599", "O 0.160 3.669 49.561", "O 2.294 7.802 42.244", "O 0.743 6.530 53.349", "O 4.311 4.209 45.412", "O 1.886 6.304 37.483", "O 0.630 1.701 51.238", "O 3.956 8.090 49.723", "O 5.651 6.868 38.557", "O 4.105 5.503 50.300", "O 0.709 5.877 43.159"]}, "notes_on_the_results": {"warnings": ["At the interface r²SCAN puts S 1.19 eV lower in place of O, so the main values aren't those of its lowest site.", "Inside Si, r²SCAN puts S 0.11 eV lower as an interstitial, so the main value from there isn't counted from its lowest site."]}, "run_times": ["r²SCAN relaxation in our DFT code, 58 runs (173 to 346 atoms): 79 to 778 s each on 16 vCPUs (AMD EPYC, Intel Xeon).", "search of the dopant's sites with the learned potential PET-MAD (173 atoms): 854 s on 16 vCPUs (AMD EPYC).", "r²SCAN single point in our DFT code, 34 runs (2 to 346 atoms): 4 to 447 s each on 16 vCPUs (AMD EPYC).", "HSE06 single point in our DFT code, 5 runs (173 atoms): 136 to 176 s each on 32 vCPUs (AMD EPYC).", "HSE06 single point in our DFT code, 7 runs (2 to 173 atoms): 7 to 225 s each on 16 vCPUs (AMD EPYC).", "r²SCAN band edges of a bulk crystal in our DFT code, 2 runs (2 atoms): 4 to 5 s each on 16 vCPUs (AMD EPYC).", "HSE06 band edges of a bulk crystal in our DFT code (2 atoms): 6 s on 16 vCPUs (AMD EPYC)."]}